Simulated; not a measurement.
{"title": "On bare monoclinic HfO₂(-111), NbCl₅ hands one Cl to one Hf atom, while the rest of it bonds to an O atom", "sort": "barrier of a ligand's transfer to an oxide", "process": "A model of a step in thermal atomic layer etching. Materials and reagents are varied systematically, so this pair needn't be a known or workable etch.", "equation": "O* + NbCl₅ → O–NbCl₄* + Cl*", "notation": "A star marks what is bound to the surface. Each gas is the one written molecule, though some would condense or form dimers, as those of Al and Ga do strongly.", "surface": "bare monoclinic HfO₂(-111). The reacting atom is one of the top Hf atoms, chosen for its low coordination. It starts with 6 O as neighbours. Only paths that hand the ligand to that atom were searched.", "series": [{"series": "On oxides, NbCl₅ hands one Cl to a metal atom, while the rest of it bonds to an O atom", "what_changes": "the surface", "here": "bare monoclinic HfO₂(-111)"}, {"series": "On bare monoclinic HfO₂(-111), a reagent hands one Cl to one Hf atom, while the rest of it bonds to an O atom", "what_changes": "the reagent", "here": "NbCl₅"}], "method": {"slab": "The slab was cut from the bulk crystal, with 3 trilayers, of which the lowest is held. Its back is bare and relaxed. For this record DFT relaxed all but the 36 held atoms of the slab's 108 (Hf₃₆O₇₂), in a periodic cell of 11.87 by 12.09 Å at 114° (1.31 nm²) that is 25 Å high.", "dft": "Plane-wave PAW DFT, with a cutoff of 540 eV (around which the plane waves fade out), the Γ point alone, Gaussian smearing of 0.02 eV and a dipole correction. Each gas is one molecule in a box, at the same cutoff. Structures were converged on r²SCAN+rVV10's own forces, to 0.03 eV/Å unless a doubt says otherwise, by our optimiser, in which a learned potential only chooses the next point. Each energy is then a single point with a search for lower electronic states, magnetic ones included. The values in HSE06-D3(BJ), rev-vdW-DF2, RPBE and ωB97M-V are such single points on r²SCAN+rVV10's structures, and not those methods' own minima or saddles. RPBE has no dispersion term, so can put a state that dispersion binds, as it does a large adsorbed molecule, far too high.", "search": "Paths were searched with the potential PET-MAD (PET-MAD-S 1.6, learned from r²SCAN without spin), with D3(BJ) added. From 40 choices of reacting atoms it relaxed 217 poses with the bonds half made, tried to climb from 33 of them to saddles, and drove the bonds from 52 other starts, and found 35 paths, repeats included. The choices were of these sorts: Nb goes to a bridging O of the same Hf atom; Nb goes to a bridging O that isn't bonded to that Hf atom. 3 of the lowest paths were then tried in DFT. The record gives one that runs downhill from the gas if there is one, and otherwise the lowest, preferring those without side reactions. Each saddle has a negative curvature in DFT, and was followed down on both sides. A lower path, or another reaction altogether, may exist. Any barrier between the gas and the path's start wasn't searched for in DFT.", "zero_point_terms": "They are harmonic, from the vibrations of 14 atoms at and around the reacting bonds, with all the others held.", "warnings": "The optimiser's points go through the program's interface for dynamics, which can warn of a trajectory's energy whenever the search jumps to an unrelated structure. A real change of electronic state at a given structure shows against its single point, and is then listed as a doubt."}, "known_errors": ["This sort of step hasn't been checked against measurements on surfaces.", "A search with twice the effort and another seed led DFT to a highest saddle or a product over 0.1 eV lower in 8 of 28 repeated cases (by up to 1.19 eV), and to another sort of outcome in 3. On bare oxides alone, it found a lower one in 4 of 7. A finer k-mesh changed 14 cases' energies by 0.003 eV on average (0.4% of their mean size), and by at most 0.01.", "Molecules and crystals passed our check of the changes between like cases, against measured or tabulated enthalpies, which include the vibrations that these energies lack. r²SCAN+rVV10's mean errors, with their shares of the enthalpies' mean size, were 0.17 eV (5%) for 19 sublimations of halides, 0.10 eV (9%) for 13 gaseous dimers and adducts, 0.31 eV (33%) for 9 gas reactions that each exchange two to four F for Cl (half of it from InF₃ alone) and 0.33 eV (35%) for 4 reactions that form gaseous acetylacetonates. In the first two groups its values mostly lie above the enthalpies. On r²SCAN+rVV10's structures the four shares were 4, 8, 50 and 52% in HSE06-D3(BJ); 11, 10, 39 and 46% in rev-vdW-DF2; 43, 42, 41 and 53% in RPBE; 4, 5, 35 and 24% in ωB97M-V.", "Energies are electronic ones, extrapolated to no smearing, with no zero-point, thermal or entropy terms and no spin–orbit coupling. They hold for this slab and coverage, and the slab's size wasn't varied for this case.", "Products in which the halogen has also taken the site of one of the surface's O weren't sought, so the series leave out the few that turned up. "], "reacting_bonds": {"site_and_mechanism": "Nb goes to a bridging O of the same Hf atom", "bonds_to_form": ["Cl110–Hf99", "Nb109–O106"], "bonds_to_break": ["Nb109–Cl110"], "bonds_free_to_break_or_stay": ["O106–Hf99"]}, "outcome": "One saddle was found on the path.", "values": [{"quantity": "barrier", "definition": "The energy of the saddle less that of the adsorbed complex. The path itself starts 0.10 eV above the latter, and no barrier between those two was calculated.", "eV": {"r²SCAN+rVV10": 0.39, "HSE06-D3(BJ)": 0.36, "rev-vdW-DF2": 0.39, "RPBE": 0.32, "ωB97M-V": 0.4}, "agreement": "The slab's 4 methods with dispersion span 0.04 eV, or 10% of r²SCAN+rVV10's value.", "zero_point_term_to_add_eV": {"r²SCAN+rVV10": 0.0}}, {"quantity": "saddle's energy from the gas", "definition": "The energy of the saddle less that of the reactants apart. It's negative where the saddle lies below the gas's level.", "eV": {"r²SCAN+rVV10": -3.03, "HSE06-D3(BJ)": -3.35, "rev-vdW-DF2": -2.5, "RPBE": -0.77, "ωB97M-V": -3.27}, "agreement": "The slab's 4 methods with dispersion agree on the sign, and span 0.85 eV, or 28% of r²SCAN+rVV10's value. RPBE, without dispersion, has the same sign as r²SCAN+rVV10.", "zero_point_term_to_add_eV": {"r²SCAN+rVV10": 0.03}}, {"quantity": "reverse barrier", "definition": "The energy of the saddle less that of the path's end.", "eV": {"r²SCAN+rVV10": 0.65, "HSE06-D3(BJ)": 0.69, "rev-vdW-DF2": 0.53, "RPBE": 0.27, "ωB97M-V": 0.7}, "agreement": "The slab's 4 methods with dispersion span 0.17 eV, or 26% of r²SCAN+rVV10's value.", "zero_point_term_to_add_eV": {"r²SCAN+rVV10": -0.01}}, {"quantity": "adsorption energy", "definition": "The energy of the adsorbed complex less that of the reactants apart. It's negative where the gas binds. That state is a chemically bound adduct, with Nb109–O106 formed. Only places near the reacting sites were searched.", "eV": {"r²SCAN+rVV10": -3.42, "HSE06-D3(BJ)": -3.7, "rev-vdW-DF2": -2.89, "RPBE": -1.1, "ωB97M-V": -3.67}, "agreement": "The slab's 4 methods with dispersion agree on the sign, and span 0.81 eV, or 24% of r²SCAN+rVV10's value. RPBE, without dispersion, has the same sign as r²SCAN+rVV10.", "zero_point_term_to_add_eV": {"r²SCAN+rVV10": 0.03}}, {"quantity": "reaction energy", "definition": "The energy of the path's end less that of the reactants apart. It's negative where the step releases energy. The product is the minimum in which this path ends, and may not be the lowest.", "eV": {"r²SCAN+rVV10": -3.68, "HSE06-D3(BJ)": -4.04, "rev-vdW-DF2": -3.03, "RPBE": -1.05, "ωB97M-V": -3.97}, "agreement": "The slab's 4 methods with dispersion agree on the sign, and span 1.01 eV, or 27% of r²SCAN+rVV10's value. RPBE, without dispersion, has the same sign as r²SCAN+rVV10.", "zero_point_term_to_add_eV": {"r²SCAN+rVV10": 0.04}}, {"quantity": "reaction energy to the lowest product found", "definition": "The same equation's energy, to the lowest product of a separate search over sites and conformers, which a learned potential proposed and DFT relaxed. No path to that product was calculated. This case's series take this value. Its route or site: Nb goes to a bridging O of the same Hf atom. In it Hf99 is bonded to O78, O75, O96, O102, O105, O106 and Cl114; O106 is bonded to Nb109, Hf82 and Hf99; Nb109 is bonded to O106, O103, Cl111, Cl110, Cl112 and Cl113; Cl114 is bonded to Hf89 and Hf99.", "eV": {"r²SCAN+rVV10": -3.88, "HSE06-D3(BJ)": -4.2, "rev-vdW-DF2": -3.22, "RPBE": -1.1, "ωB97M-V": -4.23}, "agreement": "The slab's 4 methods with dispersion agree on the sign, and span 1.01 eV, or 26% of r²SCAN+rVV10's value. RPBE, without dispersion, has the same sign as r²SCAN+rVV10."}], "rate_constants": {"about": "log₁₀ of rates in s⁻¹ over one saddle at one site, by harmonic transition-state theory. Each takes its method's energies, and r²SCAN+rVV10's quantum vibrations of the atoms that the zero-point terms cover, with those under 50 cm⁻¹ raised to that. The spread is that of the methods with dispersion. It isn't the whole error, since tunnelling, other paths, anharmonic motion and the other atoms' entropy are left out. None is given where a barrier is too low for the theory, or from a molecule that the method binds by under 3kT. They haven't been checked against measurements, and aren't rates of growth or etching.", "tables": [{"of": "From the adsorbed complex over the saddle. The molecule can desorb instead, so this doesn't rank gases by how readily they react.", "rates": [{"celsius": 150, "log10_per_second": {"r²SCAN+rVV10": 7.7, "HSE06-D3(BJ)": 8.1, "rev-vdW-DF2": 7.7, "RPBE": 8.5, "ωB97M-V": 7.5}, "spread_in_decades": 0.6}, {"celsius": 250, "log10_per_second": {"r²SCAN+rVV10": 8.6, "HSE06-D3(BJ)": 8.9, "rev-vdW-DF2": 8.6, "RPBE": 9.2, "ωB97M-V": 8.5}, "spread_in_decades": 0.4}, {"celsius": 350, "log10_per_second": {"r²SCAN+rVV10": 9.2, "HSE06-D3(BJ)": 9.5, "rev-vdW-DF2": 9.2, "RPBE": 9.7, "ωB97M-V": 9.1}, "spread_in_decades": 0.4}]}, {"of": "Backwards from the path's end over the saddle.", "rates": [{"celsius": 150, "log10_per_second": {"r²SCAN+rVV10": 5.1, "HSE06-D3(BJ)": 4.5, "rev-vdW-DF2": 6.5, "RPBE": 9.5, "ωB97M-V": 4.4}, "spread_in_decades": 2.1}, {"celsius": 250, "log10_per_second": {"r²SCAN+rVV10": 6.6, "HSE06-D3(BJ)": 6.1, "rev-vdW-DF2": 7.7, "RPBE": 10.1, "ωB97M-V": 6.0}, "spread_in_decades": 1.7}, {"celsius": 350, "log10_per_second": {"r²SCAN+rVV10": 7.6, "HSE06-D3(BJ)": 7.2, "rev-vdW-DF2": 8.5, "RPBE": 10.6, "ωB97M-V": 7.1}, "spread_in_decades": 1.4}]}]}, "notes": ["The bond Nb109–O106 is already made at the path's start, so the reagent is chemically bound there, and any barrier to that bond's forming is unknown."], "states": {"about": "All of these are r²SCAN+rVV10's, unless a key names another method. An atom's number is its place in the cell, and a bonded neighbour is any atom within about 1.3 times the sum of the covalent radii, which at a saddle can be a mere contact. Energies count from the surface before the step, with any arriving gas far away. An imaginary wavenumber is from DFT's curvature along a direction that the optimiser's model gave, so its size is a lower limit. A slab's gap and edges are those of the whole thin slab at its k-points, surface states and underside included, so they aren't the material's own. Where a molecule has no bound empty level, its LUMO is a state of its box. The dipole is the whole cell's, and is positive where its positive end is on top.", "in_order": [{"state": "the surface before the step", "is": "a minimum", "lengths_Å": {"O106–Hf99": 1.97}, "bonded_neighbours_Å": {"Hf99": "O106 1.97, O75 1.99, O96 2.11, O78 2.24, O102 2.26, O105 2.26", "O106": "Hf82 1.97, Hf99 1.97"}, "bader_charges_e": {"Hf99": 2.69, "O106": -1.25}, "gap_eV": {"r²SCAN+rVV10": 4.56, "HSE06-D3(BJ)": 5.67}, "band_edges_from_the_vacuum_eV": {"r²SCAN+rVV10": {"highest_filled": -6.86, "lowest_empty": -2.3}, "HSE06-D3(BJ)": {"highest_filled": -7.54, "lowest_empty": -1.87}}, "dipole_e_Å": 0.0}, {"state": "the arriving gas", "is": "a molecule of NbCl₅", "lengths_Å": {"Nb109–Cl110": 2.32}, "bonded_neighbours_Å": {"Nb109": "Cl113 2.27, Cl112 2.27, Cl114 2.27, Cl111 2.32, Cl110 2.32", "Cl110": "Nb109 2.32"}, "bader_charges_e": {"Nb109": 2.41, "Cl110": -0.51}, "homo_lumo_gap_eV": {"r²SCAN+rVV10": 3.18, "HSE06-D3(BJ)": 4.05}}, {"state": "the adsorbed complex", "is": "a minimum off the path, the lowest that was found with the gas whole, which may lie at another site", "energy_eV": -3.42, "lengths_Å": {"Nb109–Cl110": 2.5, "Nb109–O106": 1.87, "Cl113–Hf92": 2.68}, "bonded_neighbours_Å": {"Hf92": "O71 2.07, O104 2.09, O85 2.10, O95 2.16, O102 2.21, O80 2.24, Cl113 2.68", "O106": "Nb109 1.87, Hf82 2.15, Hf99 2.28", "Nb109": "O106 1.87, Cl112 2.31, Cl114 2.32, Cl111 2.46, Cl113 2.49, Cl110 2.50", "Cl110": "Nb109 2.50, Hf99 2.70", "Cl113": "Nb109 2.49, Hf92 2.68"}, "bader_charges_e": {"Hf92": 2.71, "O106": -1.19, "Nb109": 2.54, "Cl110": -0.6, "Cl113": -0.62, "sum over the atoms from the gas": -0.31}, "gap_eV": {"r²SCAN+rVV10": 2.19, "HSE06-D3(BJ)": 3.18}, "dipole_e_Å": -0.48, "other_bonds_since_the_reactants": "Hf90–Cl111 and Hf92–Cl113 formed"}, {"state": "the path's start", "is": "a minimum", "energy_eV": -3.32, "lengths_Å": {"Cl110–Hf99": 2.62, "Nb109–O106": 1.86, "Nb109–Cl110": 2.55, "O106–Hf99": 2.34}, "other_bonds_since_the_reactants": "Hf88–Cl112 and Hf91–Cl111 formed"}, {"state": "the saddle", "is": "a saddle", "energy_eV": -3.03, "lengths_Å": {"Cl110–Hf99": 2.46, "Nb109–O106": 1.81, "Nb109–Cl110": 3.3, "O106–Hf99": 2.46}, "angles_deg": {"Nb109–Cl110–Hf99": 86, "O106–Hf99–Cl110": 71, "Cl110–Nb109–O106": 60, "Hf99–O106–Nb109": 137}, "imaginary_wavenumber_per_cm": 84, "bonded_neighbours_Å": {"Hf99": "O96 2.05, O75 2.11, O78 2.12, O105 2.17, O102 2.28, O106 2.46, Cl110 2.46", "O106": "Nb109 1.81, Hf82 2.18, Hf99 2.46", "Nb109": "O106 1.81, Cl114 2.27, Cl113 2.32, Cl111 2.36, Cl112 2.51", "Cl110": "Hf99 2.46"}, "bader_charges_e": {"Hf99": 2.7, "O106": -1.14, "Nb109": 2.53, "Cl110": -0.68, "sum over the atoms from the gas": -0.32}, "gap_eV": {"r²SCAN+rVV10": 1.96, "HSE06-D3(BJ)": 2.89}, "dipole_e_Å": -0.4, "other_bonds_since_the_reactants": "Hf88–Cl112 and Hf91–Cl111 formed"}, {"state": "the path's end", "is": "a minimum", "energy_eV": -3.68, "lengths_Å": {"Cl110–Hf99": 2.41, "Nb109–O106": 1.82, "Nb109–Cl110": 4.12, "O106–Hf99": 2.57}, "bonded_neighbours_Å": {"Hf99": "O96 2.05, O78 2.11, O75 2.15, O105 2.16, O102 2.28, O106 2.57, Cl110 2.41", "O106": "Nb109 1.82, Hf82 2.16, Hf99 2.57", "Nb109": "O106 1.82, O103 2.02, Cl114 2.28, Cl111 2.47, Cl112 2.48, Cl113 2.55", "Cl110": "Hf99 2.41"}, "bader_charges_e": {"Hf99": 2.69, "O106": -1.11, "Nb109": 2.58, "Cl110": -0.67, "sum over the atoms from the gas": -0.45}, "gap_eV": {"r²SCAN+rVV10": 2.26, "HSE06-D3(BJ)": 3.15}, "dipole_e_Å": -0.63, "other_bonds_since_the_reactants": "Hf88–Cl112, Hf91–Cl111, Hf97–Cl113 and O103–Nb109 formed"}]}, "structures": {"about": "Positions in Å of the reacting groups and the atoms that hold them, with the vacuum along +z. The minima and saddles are r²SCAN+rVV10's. The slab is periodic in its plane, so two bonded atoms may be printed a cell apart.", "the path's start": "O75 -0.28 2.55 12.38; O78 -3.00 3.56 12.64; Hf82 1.51 1.68 13.16; Hf88 1.99 5.66 13.43; Hf91 4.48 3.22 13.65; O96 -0.01 5.06 13.54; Hf97 4.44 -0.25 13.88; Hf99 -1.30 3.52 13.89; O102 -2.37 1.57 14.21; O103 3.28 1.59 14.20; O105 -2.37 5.39 14.28; O106 0.70 2.77 14.85; Nb109 1.16 3.11 16.62; Cl110 -1.34 3.60 16.51; Cl111 3.52 3.18 16.66; Cl112 1.51 5.59 16.02; Cl113 1.09 0.88 17.18; Cl114 0.82 3.84 18.79", "the saddle": "O75 -0.27 2.56 12.40; O78 -3.01 3.56 12.66; Hf82 1.51 1.67 13.14; Hf88 1.99 5.66 13.41; Hf91 4.49 3.22 13.65; O96 0.00 5.06 13.61; Hf97 4.44 -0.25 13.90; Hf99 -1.33 3.54 13.94; O102 -2.37 1.52 14.14; O103 3.26 1.62 14.25; O105 -2.37 5.42 14.26; O106 0.78 2.71 14.90; Nb109 1.69 2.90 16.46; Cl110 -1.57 3.44 16.40; Cl111 4.02 3.23 16.57; Cl112 1.67 5.38 16.06; Cl113 1.83 0.63 16.93; Cl114 0.99 3.39 18.57", "the path's end": "O75 -0.29 2.56 12.39; O78 -3.02 3.54 12.67; Hf82 1.44 1.68 13.08; Hf88 1.99 5.63 13.41; Hf91 4.54 3.30 13.63; O96 0.02 5.01 13.67; Hf97 4.46 -0.31 14.01; Hf99 -1.36 3.53 13.98; O102 -2.38 1.49 14.11; O103 3.15 1.84 14.36; O105 -2.37 5.42 14.23; O106 0.75 2.46 14.98; Nb109 2.23 2.46 16.05; Cl110 -1.77 3.41 16.35; Cl111 4.56 3.20 16.39; Cl112 1.87 4.91 16.08; Cl113 2.75 -0.03 16.27; Cl114 1.46 2.19 18.17"}, "run_times": ["search for a molecule's low forms with the learned potential OrbMol-v2 (6 atoms): 24 s on 8 vCPUs (AMD EPYC).", "search for the step's paths with the learned potential PET-MAD and D3(BJ) (114 atoms): 5,162 s on 16 vCPUs (Intel Xeon).", "r²SCAN+rVV10 relaxation, with the learned potential PET-MAD choosing the steps, 8 runs (108 to 114 atoms): 37 to 218 s each on 16 vCPUs (AMD EPYC, Intel Xeon).", "r²SCAN+rVV10 single point, with a search for lower electronic states, 11 runs (108 to 114 atoms): 82 to 263 s each on 16 vCPUs (AMD EPYC, Intel Xeon).", "r²SCAN+rVV10 relaxation of a molecule in the DFT code, with the learned potential PET-MAD choosing the steps (6 atoms): 31 s on 8 vCPUs (AMD EPYC).", "r²SCAN+rVV10 single point of a molecule in the DFT code, with a search for lower electronic states (6 atoms): 42 s on 8 vCPUs (AMD EPYC).", "r²SCAN+rVV10 search for saddles and their ends in the DFT code, with the learned potential PET-MAD choosing the steps (114 atoms): 554 s on 16 vCPUs (AMD EPYC).", "search for the lowest product with the learned potential PET-MAD and D3(BJ) (114 atoms): 488 s on 16 vCPUs (AMD EPYC).", "rev-vdW-DF2 single point, with a search for lower electronic states, 2 runs (108 to 114 atoms): 42 to 64 s each on 16 vCPUs (AMD EPYC).", "RPBE single point, with a search for lower electronic states, 2 runs (108 to 114 atoms): 46 to 77 s each on 16 vCPUs (AMD EPYC).", "HSE06-D3(BJ) single point, with a search for lower electronic states (114 atoms): 523 s on 16 vCPUs (AMD EPYC).", "ωB97M-V single point, with a search for lower electronic states (114 atoms): 4,375 s on 16 vCPUs (Intel Xeon).", "rev-vdW-DF2 single point of a molecule in the DFT code, with a search for lower electronic states (6 atoms): 33 s on 8 vCPUs (AMD EPYC).", "RPBE single point of a molecule in the DFT code, with a search for lower electronic states (6 atoms): 17 s on 8 vCPUs (Intel Xeon).", "HSE06-D3(BJ) single point of a molecule in the DFT code, with a search for lower electronic states (6 atoms): 39 s on 8 vCPUs (AMD EPYC).", "ωB97M-V single point of a molecule in the DFT code, with a search for lower electronic states (6 atoms): 59 s on 8 vCPUs (AMD EPYC).", "HSE06-D3(BJ) single point, with a search for lower electronic states (108 atoms): 19 s on one H200.", "ωB97M-V single point, with a search for lower electronic states (108 atoms): 47 s on one H200.", "rev-vdW-DF2 single points on 3 structures in the DFT code, with a search for lower electronic states (114 atoms): 430 s on 16 vCPUs (Intel Xeon).", "RPBE single points on 3 structures in the DFT code, with a search for lower electronic states (114 atoms): 435 s on 16 vCPUs (Intel Xeon).", "HSE06-D3(BJ) single points on 3 structures in the DFT code, with a search for lower electronic states (114 atoms): 4,516 s on 16 vCPUs (Intel Xeon).", "ωB97M-V single points on 3 structures in the DFT code, with a search for lower electronic states (114 atoms): 7,036 s on 16 vCPUs (AMD EPYC).", "r²SCAN+rVV10 force constants by finite differences in the DFT code, 4 runs (108 to 114 atoms): 482 to 1,994 s each on 16 vCPUs (AMD EPYC, Intel Xeon).", "r²SCAN+rVV10 force constants by finite differences in the DFT code (6 atoms): 117 s on 8 vCPUs (AMD EPYC)."]}